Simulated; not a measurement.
{"property": "adsorption energy", "adsorbate": "N", "adsorbate_name": "nitrogen atom", "adsorbate_formula": "N", "surface": "TiN(111), with a full layer of O in the places of the next N, and H on one O in three", "series": ["Adsorption of single atoms on TiN(111), with a full layer of O in the places of the next N, and H on one O in three, changing the element", "Adsorption of NHx on TiN(111), with a full layer of O in the places of the next N, and H on one O in three, changing the number of H", "Adsorption of N on the metals, nitrides and oxides that meet in selective deposition, changing the surface", "Adsorption of N on TiN(111), changing how the surface is ended"], "definition": "The energy of the slab with one adsorbate, less those of the relaxed clean slab and the free adsorbate, so that a negative one means binding. It has no zero-point, thermal or spin–orbit term.", "method": "Plane-wave PAW DFT, with a dipole correction and Gaussian smearing of 0.2 eV, extrapolated to none. r²SCAN+rVV10 relaxed the slabs at a cutoff of 570 eV with a shifted 2×2 mesh, and their energies are single points with a shifted 3×3 mesh. rev-vdW-DF2, vdW-DF2 and RPBE each relaxed the lowest structure and its references again, with no search of its own (so a looser form may be lower in it) and with the slab scaled to its own lattice, at 510 eV (570 for vdW-DF2). The free adsorbate is in a box, at Γ with 0.01 eV of smearing. The DFT code's cutoffs are the middle of a smooth edge, and its single points have its search for lower electronic states. The slab's runs have no spin, and that with the adsorbate was tested for a magnetic state.", "slab": "The slab was cut from the bulk crystal, with 7 atomic layers, of which 4 are Ti. The lowest 3 are held at the bulk's places. A held layer of O covers its back. Its cell has 48 Ti, 36 N, 24 O and 4 H, and one adsorbate on one side, which is 1.08 per nm².", "search": "The learned potential PET-MAD with D3 and another learned potential proposed poses from 128 starts and 8 further moves. DFT took a few steps in 7 trials, and went on to relax 1. The search didn't look for reactions with the surface or for sites beneath it, which may lie lower. Starts were put in contact, so a barrier may lie between the gas and a structure here.", "known_errors": "This sort of face wasn't checked against measurements. On others r²SCAN+rVV10 mostly bound small adsorbates too strongly, with mean errors of 23% for atoms, radicals and CO on bare metals, 31% for other molecules there and 41% on bare conducting compounds. Against the RPA on its own structures, on Cu, Ru, Mo and TiN, r²SCAN+rVV10 bound molecules more strongly by 0.42 eV on average (44%, in 38 cases), and atoms and radicals by 0.45 eV (12%, in 17). rev-vdW-DF2 did so by 21% and 13%. In 70 random cases, two searches that were at least as thorough as this one differed by over 0.05 eV in five (by up to 1.2 eV, or about 50%), and in a sixth only one of them found a minimum with the molecule whole. So a lower structure is missed in a few per cent or more. In 25 cases, 1.3 to 2 times the area moved the energy by 0.02 eV on average (1%), and 0.19 at most. On ten metallic faces two more held layers moved CO's and O's energies by 0.06 eV on average (2%), and by 0.13 at most.", "notes": ["The full, ordered layer is an idealised ending."], "adsorption_energy_eV": {"r²SCAN+rVV10": -5.29, "rev-vdW-DF2": -5.31, "vdW-DF2": -6.15, "RPBE": -5.4}, "the_same_from_half_of_N2_eV": {"r²SCAN+rVV10": -0.49, "rev-vdW-DF2": -0.15, "vdW-DF2": -1.03, "RPBE": -0.33}, "in_r²SCAN+rVV10": {"geometry": {"about": "A bond here is a distance within 0.4 Å of the sum of two covalent radii, or 0.3 Å with H.", "binding": "It is bonded to 3 Ti of the surface, in a hollow with no atom of the next layer beneath it. Within the slab 3 Ti–N and 2 Ti–O bonds opened.", "bonds_to_the_surface": {"adsorbate N to surface Ti (which had 3 N and 3 O among its neighbours)": {"ang": [1.85, 1.94, 1.94], "bond_index_ICOBI": [1.1, 0.85, 0.85]}}, "height_of_its_lowest_N_over_the_outermost_O_ang": -0.09, "largest_move_in_the_slab_but_for_H_ang": {"O": 3.02}, "shortest_distance_to_its_periodic_images_ang": 10.35}, "parts_of_the_energy_eV": {"straining_the_slab": 3.24, "joining_the_two_in_those_shapes": -8.53}, "rVV10's_term_within_the_whole_eV": 0.05, "bader_charges_e": {"net_on_the_adsorbate's_atoms": -1.46, "at_its_closest_bonds_before_and_after": {"surface Ti (which had 3 N and 3 O among its neighbours)": [1.99, 2.2]}}, "work_function_clean_and_covered_eV": [3.53, 3.83], "d_band_centre_of_the_clean_site_from_the_fermi_level_eV": {"Ti": 0.75}, "moments_muB": {"free_adsorbate": 3.0, "clean_slab": 0.0, "slab_with_the_adsorbate": 0.0, "of_which_on_the_adsorbate_by_hirshfeld": 0.0}, "vibrations": {"about": "Harmonic and unscaled. The slab is fixed but for atoms bonded to the adsorbate (unless 6.5 or more times as heavy as their partner), so some modes are partly the slab's. The zero-point change is with all of it fixed. The adsorbed list has only modes with over 12% of their kinetic energy on the adsorbate. Modes against the surface are rough, and those under 100 cm⁻¹ aren't listed.", "adsorbed_per_cm": [745], "change_of_zero_point_energy_on_adsorption_eV": 0.1}, "structure": {"about": "In Å, from the slab's nearest atom, with z along the outward normal.", "cell_ang": [[10.347, 0.0, 0.0], [-5.174, 8.961, 0.0], [0.0, 0.0, 27.0]], "adsorbate": ["N -0.88 -1.52 -0.57"], "nearest_atoms_of_the_slab": ["Ti 0.00 0.00 0.00", "Ti -2.49 -1.44 -1.63", "Ti 0.00 -2.88 -1.63", "N -1.71 -2.96 -2.92", "O -3.46 -2.97 -0.76", "O -0.84 -4.48 -0.76", "N 0.88 -1.55 -2.98", "N -1.78 -0.01 -2.98", "O 1.73 -2.99 -0.74", "O -3.45 0.01 -0.74", "O 0.04 0.06 1.81", "O 1.77 0.00 -0.62", "O -0.88 1.53 -0.62", "H -0.34 -0.59 2.40", "Ti -2.53 -4.39 -1.75", "Ti -0.84 -1.46 -4.09", "Ti 2.48 -1.47 -1.80", "Ti -2.51 1.42 -1.80", "N 0.89 1.55 -2.97"]}}, "as_the_other_functionals_relaxed_it": {"rev-vdW-DF2": {"lattice_longer_by_percent": 0.1, "bond_from_its_N_to_Ti_ang": 1.85}, "vdW-DF2": {"lattice_longer_by_percent": 2.5, "bond_from_its_N_to_Ti_ang": 1.89}, "RPBE": {"lattice_longer_by_percent": 1.2, "bond_from_its_N_to_Ti_ang": 1.86}}, "orbital_levels_from_the_vacuum_eV": {"about": "An empty level within 1.2 eV of the vacuum is left out.", "r²SCAN+rVV10": {"free_adsorbate": {"highest_filled": -8.85, "lowest_empty": -3.11}}}, "runs_below": "They are those on the slab with its adsorbate, and any that ran out of memory. The references' had like inputs, and are left out with their warnings. The first steps were stopped after six on purpose, which the DFT code can call a failure.", "run_times": ["relaxations with a learned potential, and not DFT (113 atoms): 7 s on one shared H100.", "search for poses with the learned potential PET-MAD-S 1.6.0 and D3 (113 atoms): 507 s on 16 vCPUs (AMD EPYC).", "r²SCAN+rVV10 first steps from several poses in the DFT code, 2 runs (113 atoms): 547 to 736 s each on 8 vCPUs (AMD EPYC).", "r²SCAN+rVV10 forces at displaced structures, for vibrations, in the DFT code (113 atoms): 1,385 s on 8 vCPUs (AMD EPYC).", "r²SCAN+rVV10 single point (113 atoms): 1,078 s on 16 vCPUs (AMD EPYC).", "rev-vdW-DF2 relaxation (113 atoms): 126 s on 8 vCPUs (AMD EPYC).", "rev-vdW-DF2 single point (113 atoms): 201 s on 8 vCPUs (Intel Xeon).", "vdW-DF2 relaxation (113 atoms): 235 s on 8 vCPUs (AMD EPYC).", "vdW-DF2 single point (113 atoms): 155 s on 8 vCPUs (AMD EPYC).", "RPBE relaxation (113 atoms): 151 s on 8 vCPUs (AMD EPYC).", "RPBE single point (113 atoms): 108 s on 8 vCPUs (AMD EPYC)."]}